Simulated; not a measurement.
{"fragment": "Mo(PhEt)2", "formula": "MoC16H20", "covered_by": "NH*, 8 in the cell, or 4.6 a nm²", "abbreviations": {"PhEt": "ethylbenzene, C8H10"}, "face": "Mo(110)", "about": "Part of a network of reactions for the thermal atomic layer deposition of Mo on itself. The slab was cut from the crystal at rev-vdW-DF2's lattice (a = 3.149 Å), and is 6.7 Å thick, with its lowest 50% of atoms held. In rev-vdW-DF2's tests of this slab with Cl, CO and an adatom, a finer k-mesh than the energies' moved an energy of adsorption by up to 0.03 eV (1.5%), a wider cell (where the site was the same) by 0.02 eV (0.8%), and more held layers by 0.02 eV (0.9%), where the percentages are of those energies' mean size. ", "method": "Plane-wave PAW DFT in our DFT code. rev-vdW-DF2 made the structures and vibrations, from starts that learned potentials proposed, and r²SCAN+rVV10, optB88-vdW and RPBE are single points on those structures. optB88-vdW is close kin to rev-vdW-DF2, so their agreement shows little. RPBE has no dispersion, so it binds large fragments too weakly, to the slab and to each other. A star marks what is adsorbed. Energies are electronic, with no zero-point energy unless they say so. PET-MAD ran with D3 dispersion. The slab is Mo100, with its lowest 50 atoms held, in a cell of 1.75 nm² by 30 Å, with a dipole correction. Its k-mesh is 2×2 shifted for structures and 3×3 for energies, which are extrapolated from a Gaussian smearing of 0.2 eV. Each energy had a search for lower electronic states. rev-vdW-DF2's also tested for a magnet, and the other methods have spin only where it found one. In a bond or a structure the slab's atoms are marked (s) and the layer's (l), and z is from the slab's highest atom under the layer alone. Atoms count as bonded within 1.22 times the sum of their covalent radii plus 0.1 Å, and hollows of different stacking aren't told apart. Wavenumbers are with the slab held still, so by the reduced mass the stretch of a bond to one of its atoms is too low, by up to about half where that atom is much the lighter. The layer is held still too, so the stretch of a heavy atom's bond to one of its light atoms can be several times too low. The layer's copies are spectators, and whatever the equation names is added to them. Every structure has that same count, which stay whole on the slab but are arranged anew, and its energy is taken against the layer alone, as its own search arranged it, which needn't be the lowest way. What is added can squeeze the spectators into the rest of a small cell, which can cost more than on a wide face at this coverage. Only a metal atom that is added, bare or in a complex, may bond to spectators, and not if one of its ligands is their like. Any other bond to one counts as another species, and so as another step. Whether such a layer would form, or last at a process's temperature, isn't tested here.", "the_layer_alone_in_rev-vdW-DF2": {"copies_by_their_bonds": {"N to 3 Mo": 6, "N to 4 Mo": 2}}, "known_errors": ["Against 9 binding energies of H, O and small molecules on Ru, Rh and Ir, derived from measurements, the mean absolute error was 0.33 eV (29% of the mean size) in rev-vdW-DF2, 0.49 (43%) in r²SCAN+rVV10, 0.33 (29%) in optB88-vdW and 0.29 (25%) in RPBE. In rev-vdW-DF2, all of them were too strong. RPBE's error is mostly that of NH₃ and two alkanes, which it binds too weakly or not at all. In rev-vdW-DF2, 7 differences between them of over 0.2 eV (0.61 on average) were 25% off, and 100% had the right sign. So rev-vdW-DF2 missed our pass mark (0.2 eV and 25%, with differences under 50% off and 85% right in sign). Trends between faces are barely tested. No measured case had a halogen, a precursor or a large ligand, or was on Mo or a compound.", "In all 26 whole reactions that were checked against tabulated enthalpies (of metal halides, carbonyls and RuO₄), all four methods put the way from the gaseous precursor to the film too far uphill, by a mean 1.6 to 1.9 eV a molecule (47% to 57% of the mean size). Their spread doesn't show this error, and how it's shared among the steps is unknown.", "That check is of clean faces. Among spectators only two values were checked, water's binding among O on Ru and CO's barrier to burning among O on Rh (with 0.44 of a layer, against the measured 0.5), and the mean absolute error was 0.18 eV (20% of the mean size) in rev-vdW-DF2, 0.33 (37%) in r²SCAN+rVV10, 0.18 (21%) in optB88-vdW and 0.27 (30%) in RPBE. These are too few for a pass.", "A lower arrangement may exist. A fragment that is no step's reactant has seldom had such a start.", "Of 161 random states and tops on covered faces, a search twice as long from another seed found one lower by over 0.1 eV for 29 (18%), by 1.12 eV at most, and only a higher one for 25. It found one for 1 of the 2 that had none.", "In 14 random cases with no spin in the narrower cells, VASP's r²SCAN+rVV10 gave the saddles' heights over their two ends within 0.008 eV of this program's on average (1.0% of their mean size), and 0.04 eV at worst."], "search": "The learned potential PET-MAD relaxed 56 starts, and then 32 changes to the lowest. The starts brought the free molecule down onto the layer or into a hole in it, or took its poses from the clean face, so a lower form may lie behind a barrier. One more had DFT's state on the clean face, held while the spectators settled. Another learned potential relaxed the lowest again. DFT relaxed 6 of the proposed structures.", "reaction": "Mo(PhEt)2(g) → Mo(PhEt)2*", "its_energy_eV": {"covered": {"rev-vdW-DF2": -1.4, "r²SCAN+rVV10": -1.56, "optB88-vdW": -1.34, "RPBE": 1.16, "range": "2.72 eV, 199% of their mean size (0.22 eV without RPBE)", "signs": "differ, but only by RPBE's"}, "clean": {"rev-vdW-DF2": -2.2, "r²SCAN+rVV10": -2.51, "optB88-vdW": -2.11, "RPBE": 0.21}}, "rise_from_the_clean_face_eV": {"rev-vdW-DF2": 0.8, "r²SCAN+rVV10": 0.96, "optB88-vdW": 0.77, "RPBE": 0.95, "range": "0.19 eV, 22% of their mean size (0.19 eV without RPBE)", "signs": "agree"}, "in_rev-vdW-DF2": {"bonded": "C to 1 Mo (×3); C to 3 Mo; C to 2 Mo", "bonded_on_the_clean_face": "C to 1 Mo (×3); C to 3 Mo; C to 2 Mo", "bonds_to_the_slab_Å": {"C10–Mo(s)": [2.32], "C12–Mo(s)": [2.41, 2.49, 2.58], "C14–Mo(s)": [2.26], "C16–Mo(s)": [2.58, 2.62], "C18–Mo(s)": [2.38]}, "own_bonds_Å": {"C2–C6": 1.52, "Mo1–C9": 2.25, "C6–C9": 1.51, "Mo1–C10": 2.3, "C9–C10": 1.45, "Mo1–C12": 2.51, "C10–C12": 1.5, "Mo1–C14": 2.19, "C12–C14": 1.5, "Mo1–C16": 2.36, "C14–C16": 1.46, "Mo1–C18": 2.34, "C9–C18": 1.45, "C16–C18": 1.47, "C20–C24": 1.53, "Mo1–C27": 2.3, "C24–C27": 1.51, "Mo1–C28": 2.23, "C27–C28": 1.43, "Mo1–C30": 2.26, "C28–C30": 1.44, "Mo1–C32": 2.3, "C30–C32": 1.41, "Mo1–C34": 2.22, "C32–C34": 1.43, "Mo1–C36": 2.27, "C27–C36": 1.42, "C34–C36": 1.44}, "bader_charge_e": -0.81, "bader_charges_e": {"Mo1": 1.1, "C2": 0.02, "C6": 0.06, "C9": -0.14, "C10": -0.31, "C12": -0.33, "C14": -0.34, "C16": -0.24, "C18": -0.26, "C20": 0.03, "C24": 0.06, "C27": -0.09, "C28": -0.16, "C30": -0.13, "C32": -0.1, "C34": -0.15, "C36": -0.14}, "work_function_eV": {"the_layer_alone": 3.69, "with_it": 3.28}, "wavenumbers_cm-1": "36 42 51 65 71 92 99 108 115 135 166 180 199 232 239 246 258 266 301 333 344 358 365 376 401 420 432 448 490 496 525 535 537 597 610 638 681 686 706 725 748 765 780 787 810 815 836 848 871 874 912 950 957 973 987 998 999 1013 1026 1051 1056 1061 1074 1107 1115 1129 1161 1177 1194 1216 1247 1261 1263 1294 1303 1319 1342 1350 1357 1362 1379 1388 1392 1417 1423 1433 1438 1443 1446 1455 1472 2579 2648 2907 2913 2933 2935 2939 2985 2987 3001 3006 3009 3024 3043 3066 3071 3076 3081 3083 3094", "to_the_nearest_spectators_Å": ["H22–H(l) 2.65", "H17–N(l) 2.83", "H5–H(l) 3.41"], "structure_Å": "Mo1 0.00 0.00 3.99; C2 3.91 0.38 3.64; H3 4.28 -0.40 2.95; H4 3.47 -0.11 4.52; H5 4.78 0.96 3.96; C6 2.90 1.28 2.95; H7 3.42 1.75 2.06; H8 2.65 2.15 3.58; C9 1.60 0.63 2.54; C10 0.44 1.44 2.26; H11 0.43 2.49 2.57; C12 -0.84 0.81 1.78; H13 -1.74 1.44 2.03; C14 -1.03 -0.62 2.16; H15 -2.03 -1.05 2.29; C16 0.17 -1.45 2.13; H17 0.10 -2.51 2.37; C18 1.48 -0.81 2.37; H19 2.30 -1.46 2.69; C20 -2.96 -2.69 4.69; H21 -2.56 -3.41 5.43; H22 -3.98 -3.01 4.44; H23 -2.35 -2.78 3.77; C24 -2.96 -1.26 5.22; H25 -3.49 -0.61 4.51; H26 -3.56 -1.22 6.16; C27 -1.61 -0.65 5.50; C28 -1.49 0.78 5.47; H29 -2.37 1.39 5.25; C30 -0.23 1.42 5.75; H31 -0.16 2.50 5.74; C32 0.91 0.63 6.01; H33 1.88 1.11 6.19; C34 0.83 -0.79 5.90; H35 1.72 -1.41 6.03; C36 -0.45 -1.43 5.70; H37 -0.50 -2.52 5.67; Mo(s) 0.65 1.63 -0.05; Mo(s) -1.07 -0.97 -0.07; Mo(s) -2.10 1.62 -0.11; Mo(s) 1.64 -1.01 0.01; H(l) -4.26 -4.51 2.28; N(l) -1.50 -4.53 1.20; H(l) 7.67 0.54 2.20"}, "run_times": ["a search for a fragment's layers with the learned potential PET-MAD (158 atoms): 1,638 s on 16 vCPUs (AMD EPYC).", "anneals by molecular dynamics, and relaxations with a learned potential, and not DFT (116 atoms): 90 s on one shared H100.", "relaxations with a learned potential, and not DFT, 2 runs (116 to 153 atoms): 1 to 4 s each on one shared H100.", "rev-vdW-DF2 relaxation of a slab in our DFT code, 10 runs (116 to 153 atoms): 128 to 6,640 s each on 16 vCPUs (AMD EPYC, Intel Xeon).", "rev-vdW-DF2 single point on a slab in our DFT code, with a search for lower electronic states, 2 runs (116 atoms): 98 to 354 s each on 16 vCPUs (AMD EPYC, Intel Xeon).", "a search for a fragment's poses with the learned potential PET-MAD (137 atoms): 719 s on 16 vCPUs (AMD EPYC).", "a search for a fragment's poses among spectators with the learned potential PET-MAD (153 atoms): 634 s on 16 vCPUs (AMD EPYC).", "a search for spectators' places around a held fragment with the learned potential PET-MAD (153 atoms): 194 s on 16 vCPUs (AMD EPYC).", "a run of our DFT code that needed more memory, 2 runs (116 to 153 atoms): 348 to 365 s each on 16 vCPUs (AMD EPYC, Intel Xeon).", "rev-vdW-DF2 single point on a slab in our DFT code, with a search for lower electronic states, 2 runs (116 to 153 atoms): 270 to 411 s each on 32 vCPUs (AMD EPYC).", "r²SCAN+rVV10 single point on a slab in our DFT code, with a search for lower electronic states, 2 runs (116 to 153 atoms): 462 to 518 s each on 16 vCPUs (AMD EPYC).", "optB88-vdW single point on a slab in our DFT code, with a search for lower electronic states, 2 runs (116 to 153 atoms): 189 to 190 s each on 16 vCPUs (AMD EPYC).", "RPBE single point on a slab in our DFT code, with a search for lower electronic states, 2 runs (116 to 153 atoms): 126 to 165 s each on 16 vCPUs (AMD EPYC).", "rev-vdW-DF2 force constants of an adsorbate by finite differences in our DFT code, 7 runs (153 atoms): 1,428 to 5,455 s each on 16 vCPUs (AMD EPYC, Intel Xeon)."]}